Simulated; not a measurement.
{"formula": "TiNbPt2", "space_group": "Cmmm", "property": "plasma frequency and Fermi velocity", "method": {"name": "r²SCAN", "program": "The DFT code and BoltzTraP2 26.3.1", "known_error": "In our tests on 28 metals, its plasma frequencies missed the measured ones by 13% in the median and were mostly too high, most of all in the magnets Fe and FeSn, at 1.7 and 2.6 times the measured."}, "notes": ["BoltzTraP2 interpolated the bands from 9078 irreducible k-points. The sums over the Fermi surface are at 300 K, without spin–orbit coupling. The plasma frequency is Drude's, unscreened. All electrons are taken to have one mean free path λ, which isn't calculated. Correlations that make electrons heavier are left out.", "These are the figures of the magnetic order that is given, and can change much with that order.", "The remaining notes are on the crystal's structure and ground state.", "r²SCAN can give a metal moments that are too large, or that the real one lacks, and can choose the wrong order."], "values": {"plasma_frequency_eV": 5.22, "rms_fermi_velocity_1e5_m_per_s": 5.26, "resistivity_times_mean_free_path_1e-16_ohm_m2": 10.4, "lowest_plasma_frequency_eV": 4.4, "highest_plasma_frequency_eV": 5.64, "resistivity_times_mean_free_path_along_best_axis_1e-16_ohm_m2": 8.84, "resistivity_times_mean_free_path_along_worst_axis_1e-16_ohm_m2": 13.8}, "structure": {"cell": {"a": 5.6, "b": 8.035, "c": 2.805}, "sites": [["Ti", "2a", 0, 0, 0], ["Nb", "2b", 0.5, 0, 0], ["Pt", "4f", 0.25, 0.25, 0.5]], "relaxed_in": "r²SCAN", "starting_structure": "a calculated one from the Alexandria database"}, "ground_state": {"method": "r²SCAN", "program": "dft", "energy_above_hull_meV_per_atom": 31, "magnetic_order": "antiferromagnetic"}, "notes_on_the_results": {"notes": ["The plasma frequency is 5.64 eV along c, 5.52 along b and 4.40 along a, with a root mean square of 5.22. On their own k-mesh, these sums have 0.59 states per eV and atom at the Fermi level.", "The resistivity times λ is 8.84 × 10⁻¹⁶ Ω m² along c, 9.72 along b and 13.8 along a, with a harmonic mean of 10.4."]}, "run_times": {"this_property": ["r²SCAN single point with band energies, 29 runs (8 atoms, 1,728 k-points, spin-polarised): from 35 s (bands at 606 k-points) to 2.2 min (bands at 605 k-points) on 16 vCPUs, summing to 29 min.", "BoltzTraP2, band interpolation and Boltzmann transport, 3 runs (8 atoms, 20 bands): from 10 s (174 irreducible k-points) to 23 s (1,210 irreducible k-points) on 4 vCPUs (AMD EPYC), summing to 46 s.", "BoltzTraP2, band interpolation and Boltzmann transport, 2 runs (8 atoms, 20 bands): 32 s (3,252 irreducible k-points) and 3.9 min (9,078 irreducible k-points) on 32 vCPUs (AMD EPYC).", "Together these used 10 vCPU-hours."]}}